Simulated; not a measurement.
{"formula": "KNb3O6(SeO3)2", "space_group": "Pbcm", "property": "band gap", "method": {"name": "HSE06, without phonons or spin–orbit coupling, but for the values that name the coupling", "program": "dft", "known_error": "In our tests on 25 oxides of early transition metals to which it gave 2 to 4 eV, HSE06 missed the measured gap, mostly an edge of absorption, by 0.4 eV on average, and was usually too wide."}, "notes": ["Coordinates of k are in the reciprocal axes of the conventional cell."], "structure": {"cell": {"a": 3.981, "b": 14.912, "c": 17.287}, "sites": [["K", "4d", 0.2071, 0.0685, 0.25], ["Nb", "4d", 0.2631, 0.7894, 0.25], ["Nb", "8e", 0.2584, 0.6482, 0.0669], ["Se", "8e", 0.4104, 0.0817, 0.6013], ["O", "4c", 0.6859, 0.25, 0], ["O", "4d", 0.1904, 0.2977, 0.25], ["O", "8e", 0.1916, 0.1419, 0.0675], ["O", "8e", 0.3037, 0.5669, 0.5289], ["O", "8e", 0.3071, 0.6039, 0.673], ["O", "8e", 0.3134, 0.7034, 0.168], ["O", "8e", 0.3204, 0.5259, 0.128]], "relaxed_in": "r²SCAN", "starting_structure": "a calculated one from the Materials Project"}, "values": {"band_gap_eV": 3.82, "gap_type": "indirect", "valence_top_at": "zone-boundary point k = (0.5, 0, 0.5)", "conduction_bottom_at": "zone-boundary point k = (0, 0.5, 0)", "least_direct_gap_eV": 3.91, "least_direct_gap_at": "zone-boundary point k = (0.5, 0, 0)", "band_gap_with_spin_orbit_eV": 3.82}, "ground_state": {"method": "r²SCAN", "program": "dft", "energy_above_hull_meV_per_atom": 0, "band_gap_eV": 2.86, "magnetic_order": "none"}, "notes_on_the_results": {"notes": ["Spin–orbit coupling doesn't change the gap in r²SCAN on this structure, and so is taken not to change HSE06's."]}, "run_times": {"this_property": ["HSE06 single point with band energies (72 atoms, 6 k-points, bands at 6 k-points): 1.7 min on 32 vCPUs (Intel Xeon).", "r²SCAN+SOC single point with band energies (72 atoms, 10 k-points, with a search for the band edges over many further k-points): 3.0 min on 16 vCPUs (Intel Xeon).", "Together these used 1.7 vCPU-hours.", "Of these, the runs added for a study of the band edges with spin–orbit coupling (methods run: r²SCAN+SOC) used 47 vCPU-minutes.", "A calculation may also rest on runs that weren't added for it."]}}